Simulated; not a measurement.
{"material": "amorphous SiO₂/largely crystalline HfO₂ with an oxide layer of 75% Sc and 25% Bi", "family": "dipole layers between amorphous silica and largely crystalline hafnia", "design": {"dopant": "Bi", "codopant": "Sc", "share": 75}, "added_cations_1e14_per_cm2": {"Bi": 1.81, "Sc": 5.44}, "method": "Learned potentials made this structure. NEP89 quenched the two films, and PET-MAD relaxed them, and then, with every mass set to 25 u, melted the middle of the stack at 5000 K, held it at 3200 K for 4.5 ps, cooled it to 1400 K in 9 ps and then to 100 K, and relaxed it. r²SCAN at 500 eV (PAW, Γ point, dipole correction) then relaxed it for up to 12 steps, towards 0.12 eV/Å. Atoms tagged 0 stayed where the potentials put them, and those tagged 2 moved as one body. The undoped stacks' and crystalline oxides' values were calculated beforehand in the DFT code, with the same PAW files. A threshold shift is the vacuum step of a blank, which is the same stack with a layer of HfO₂, less this stack's.", "check_against_measurements": "This method missed its check: for six elements, differences between mean shifts were 0.32 V off, where 0.25 was allowed and predicting no change gives 0.44. That supports a large change's direction, and not its size. The other quantities are unchecked. No measured shift was compared for Bi. Measured with Sc alone, in other stacks: −0.05 V for a whole film of its oxide, with fixed charge taken out (Adachi et al., ECS Transactions 11(4), 157, 2007).", "limits": "There is no silicon channel, gate metal or fixed charge, and the layer was put at the interface by hand. The potentials have no explicit long-range electrostatics. PET-MAD's energies favour large dipoles more than r²SCAN's do, so it probably exaggerates differences between layers. The slab's free faces can set its gap. The melt's height is fixed by an assumed volume for each oxide, which the added thickness mostly repeats.", "note": "This is one small glass. Its step scatters from glass to glass by 0.6 to 1.2 V, depending on the layer, so only the mean of many is a prediction. A state's shares are as the DFT code divides it among the atoms, and another division would give other shares.", "zero_of_the_shifts": "The blank only adds HfO₂ to HfO₂, which should shift nothing, yet its vacuum step lies 0.26 ± 0.05 V from that of the stack with no layer, for an unknown cause. So the zero of these shifts is unsure by about that much, and those from the blank were mostly more negative than the measured ones.", "threshold_shift_of_all_cells_V": {"mean": -0.292, "standard_error": 0.066, "cells": 126, "mean_from_the_stack_with_no_layer": -0.022}, "r2SCAN": {"vacuum_step_hafnia_less_silica_eV": -1.209, "slab_gap_eV": 4.218, "highest_filled_state_shares": {"Si": 0.0, "O": 0.94, "Hf": 0.02, "Sc": 0.03, "Bi": 0.0}, "lowest_empty_state_shares": {"Si": 0.0, "O": 0.37, "Hf": 0.49, "Sc": 0.12, "Bi": 0.02}, "threshold_shift_V": -0.396, "largest_force_left_eV_per_angstrom": 0.063, "dopants": {"Bi": {"effective_coordination_number": 3.65, "oxygen_bond_angstrom": 2.192, "share_of_its_oxygens_on_Si": 0.43, "share_of_its_oxygens_on_Hf": 0.43}, "Sc": {"effective_coordination_number": 4.52, "oxygen_bond_angstrom": 2.068, "share_of_its_oxygens_on_Si": 0.29, "share_of_its_oxygens_on_Hf": 0.67}}, "Si_O_Si_bridges": 42, "oxygens_on_one_Si": 12, "O_O_bonds": 0}, "structure_from_the_learned_potentials": {"cell_angstrom": [10.5, 10.5, 29.0], "elements": "Si Si O O Si O O Si O Si Si Si O O O O Si Si O O O O Si O O O O O Si O Si O O O O O Si O Si O Si O O O O O O O O O Si O Si Si Si Si O Si O O O O O Si Si O O O O O O Si O Hf O Hf O O O O O O O O O Hf O Hf Hf O O O O O O Hf Hf O Hf Hf O O O O O O Hf Hf O Hf Hf Hf O O Hf O Hf O O Hf O Hf O O Hf Hf O Hf O O O O O O Hf O O O O Hf O Hf O O O Sc Sc Bi Sc O Sc O O O Sc Bi O O O O O Sc O O", "tags": "01100001000110100010110101011010010101101011100000010111000111101101010122212111112121121221121211112112222111212221222222221211222111221122111111111111111111111111", "positions_angstrom": [[4.136, 7.156, 6.331], [7.199, 10.01, 12.118], [7.831, 2.687, 11.148], [8.192, 3.64, 8.649], [0.783, 10.255, 5.983], [3.46, 0.611, 9.015], [5.888, 6.121, 8.55], [3.713, 6.537, 11.606], [10.328, 5.417, 7.928], [1.398, 2.364, 6.476], [1.23, 7.497, 5.902], [4.052, 5.75, 14.496], [0.08, 9.482, 11.609], [1.045, 3.868, 6.052], [2.812, 2.692, 10.316], [9.166, 0.664, 8.848], [3.33, 0.616, 7.408], [4.938, 7.411, 8.946], [4.516, 6.256, 13.016], [4.761, 0.127, 6.868], [4.545, 2.026, 17.783], [5.024, 4.535, 14.935], [5.347, 4.935, 7.528], [3.048, 0.248, 11.659], [4.253, 4.158, 8.437], [8.294, 10.47, 13.257], [7.31, 9.97, 7.084], [0.73, 6.137, 10.143], [9.48, 8.554, 10.855], [4.71, 5.647, 6.212], [8.736, 3.574, 10.148], [0.608, 2.029, 7.858], [0.932, 1.259, 5.348], [1.1, 0.72, 10.043], [3.703, 7.352, 7.89], [3.545, 5.086, 10.87], [5.804, 9.42, 7.152], [5.331, 3.093, 10.613], [5.908, 3.24, 14.692], [8.168, 1.87, 6.702], [10.494, 1.52, 9.229], [9.794, 10.191, 6.579], [2.203, 8.959, 19.462], [6.222, 0.745, 11.67], [0.214, 5.138, 12.705], [0.265, 6.257, 5.459], [1.03, 7.616, 7.532], [5.348, 8.243, 6.084], [2.071, 10.156, 7.001], [5.714, 8.797, 8.656], [7.937, 3.423, 7.076], [10.14, 2.779, 10.169], [8.584, 0.428, 7.326], [2.67, 1.061, 10.339], [3.974, 3.788, 10.025], [10.169, 5.862, 11.386], [6.418, 3.913, 6.899], [10.377, 4.962, 6.366], [2.784, 7.264, 5.474], [4.597, 7.389, 10.515], [9.42, 7.243, 11.843], [7.31, 3.464, 15.487], [6.157, 2.921, 13.134], [0.256, 6.779, 8.696], [6.332, 2.372, 11.631], [8.014, 9.301, 10.908], [2.973, 2.084, 6.778], [9.752, 7.974, 9.328], [0.846, 8.879, 5.132], [8.928, 5.027, 10.75], [8.918, 4.305, 6.121], [3.822, 1.707, 16.398], [3.597, 0.336, 23.804], [10.216, 7.334, 22.341], [6.083, 2.084, 22.04], [8.981, 5.686, 19.726], [6.08, 5.584, 22.048], [6.295, 8.824, 18.616], [4.567, 7.144, 20.117], [1.816, 4.74, 18.753], [9.199, 6.289, 17.774], [9.303, 6.548, 15.191], [0.831, 9.082, 22.048], [0.003, 4.434, 16.075], [0.829, 5.585, 22.054], [4.228, 9.021, 19.537], [5.014, 1.914, 15.195], [2.304, 2.085, 23.432], [0.823, 10.393, 18.852], [8.845, 3.833, 23.809], [8.806, 2.09, 21.845], [1.109, 7.568, 15.053], [6.941, 6.701, 15.536], [3.559, 2.091, 21.848], [4.727, 0.382, 20.188], [10.216, 3.834, 22.338], [3.85, 2.12, 19.667], [7.647, 7.118, 20.049], [10.146, 7.92, 16.688], [8.499, 2.477, 19.758], [6.081, 9.083, 22.045], [3.975, 8.427, 17.613], [7.461, 4.193, 19.915], [3.557, 9.082, 21.852], [3.594, 3.834, 23.807], [8.803, 5.583, 21.852], [2.302, 5.583, 23.437], [2.693, 8.456, 16.006], [6.091, 9.159, 15.661], [5.766, 7.595, 16.984], [2.302, 9.082, 23.436], [8.036, 9.232, 19.665], [8.845, 0.337, 23.799], [8.844, 7.334, 23.811], [7.551, 9.082, 23.433], [9.58, 9.015, 18.45], [10.219, 0.334, 22.332], [6.404, 3.833, 23.858], [3.554, 5.583, 21.851], [7.553, 2.085, 23.429], [3.594, 7.333, 23.806], [4.969, 0.335, 22.334], [6.406, 0.336, 23.858], [1.154, 3.832, 23.864], [1.866, 6.602, 19.318], [7.551, 5.583, 23.436], [1.116, 0.026, 13.881], [8.148, 5.256, 16.387], [1.156, 0.335, 23.859], [1.154, 7.336, 23.868], [6.403, 7.334, 23.861], [1.492, 7.165, 17.52], [10.06, 0.418, 20.252], [0.089, 6.932, 20.14], [4.966, 3.834, 22.333], [8.805, 9.08, 21.85], [10.031, 3.826, 20.164], [8.796, 3.243, 17.782], [0.831, 2.086, 22.045], [4.966, 7.332, 22.335], [3.394, 8.963, 14.128], [0.641, 5.622, 14.588], [6.289, 9.049, 13.052], [4.766, 3.86, 20.173], [2.362, 2.457, 16.288], [2.04, 9.231, 12.535], [7.703, 8.326, 14.581], [8.512, 1.478, 16.486], [5.914, 5.502, 19.72], [6.432, 5.785, 17.788], [4.954, 10.07, 14.359], [7.632, 0.717, 19.341], [9.918, 1.729, 14.92], [8.948, 9.198, 15.774], [1.14, 0.845, 15.711], [10.092, 1.018, 12.834], [2.068, 1.497, 19.109], [2.555, 5.189, 14.497], [1.124, 9.594, 16.797], [0.021, 1.343, 17.47], [4.149, 6.868, 15.701], [0.803, 3.428, 17.633], [2.401, 7.383, 11.936], [3.427, 0.166, 15.984]]}, "structure_after_r2SCAN": {"cell_angstrom": [10.5, 10.5, 29.0], "elements": "Si Si O O Si O O Si O Si Si Si O O O O Si Si O O O O Si O O O O O Si O Si O O O O O Si O Si O Si O O O O O O O O O Si O Si Si Si Si O Si O O O O O Si Si O O O O O O Si O Hf O Hf O O O O O O O O O Hf O Hf Hf O O O O O O Hf Hf O Hf Hf O O O O O O Hf Hf O Hf Hf Hf O O Hf O Hf O O Hf O Hf O O Hf Hf O Hf O O O O O O Hf O O O O Hf O Hf O O O Sc Sc Bi Sc O Sc O O O Sc Bi O O O O O Sc O O", "tags": "01100001000110100010110101011010010101101011100000010111000111101101010122212111112121121221121211112112222111212221222222221211222111221122111111111111111111111111", "positions_angstrom": [[4.136, 7.156, 6.331], [7.08, 9.983, 11.886], [7.889, 2.781, 11.185], [8.192, 3.64, 8.649], [0.783, 10.255, 5.983], [3.46, 0.611, 9.015], [5.888, 6.121, 8.55], [3.708, 6.55, 11.57], [10.328, 5.417, 7.928], [1.398, 2.364, 6.476], [1.23, 7.497, 5.902], [4.079, 5.747, 14.378], [-0.008, 9.492, 11.489], [1.045, 3.868, 6.052], [2.891, 2.674, 10.382], [9.166, 0.664, 8.848], [3.33, 0.616, 7.408], [4.938, 7.411, 8.946], [4.579, 6.318, 12.938], [4.761, 0.127, 6.868], [4.583, 1.934, 17.623], [5.067, 4.532, 14.807], [5.347, 4.935, 7.528], [3.094, 0.205, 11.659], [4.253, 4.158, 8.437], [8.149, 10.392, 13.078], [7.31, 9.97, 7.084], [0.78, 6.153, 10.12], [9.425, 8.494, 10.799], [4.71, 5.647, 6.212], [8.778, 3.618, 10.128], [0.608, 2.029, 7.858], [0.932, 1.259, 5.348], [1.124, 0.749, 10.065], [3.703, 7.352, 7.89], [3.558, 5.09, 10.856], [5.804, 9.42, 7.152], [5.429, 3.17, 10.45], [5.849, 3.183, 14.51], [8.168, 1.87, 6.702], [10.506, 1.518, 9.23], [9.794, 10.191, 6.579], [2.24, 9.04, 19.251], [6.283, 0.765, 11.281], [0.237, 5.022, 12.627], [0.265, 6.257, 5.459], [1.03, 7.616, 7.532], [5.348, 8.243, 6.084], [2.071, 10.156, 7.001], [5.714, 8.797, 8.656], [7.937, 3.423, 7.076], [10.167, 2.798, 10.147], [8.584, 0.428, 7.326], [2.705, 1.054, 10.359], [3.998, 3.802, 10.013], [10.226, 5.847, 11.364], [6.418, 3.913, 6.899], [10.377, 4.962, 6.366], [2.784, 7.264, 5.474], [4.582, 7.419, 10.499], [9.482, 7.227, 11.841], [7.285, 3.404, 15.226], [6.002, 2.785, 12.966], [0.256, 6.779, 8.696], [6.361, 2.376, 11.46], [7.926, 9.151, 10.785], [2.973, 2.084, 6.778], [9.705, 7.921, 9.282], [0.846, 8.879, 5.132], [8.965, 5.093, 10.661], [8.918, 4.305, 6.121], [3.828, 1.615, 16.253], [3.65, 0.351, 23.59], [10.27, 7.349, 22.126], [6.136, 2.099, 21.826], [9.026, 5.736, 19.528], [6.134, 5.598, 21.833], [6.307, 8.868, 18.42], [4.562, 7.169, 19.914], [2.109, 4.792, 18.695], [9.1, 6.232, 17.581], [9.318, 6.214, 15.114], [0.884, 9.097, 21.834], [0.41, 4.259, 16.1], [0.882, 5.6, 21.839], [4.278, 9.064, 19.341], [4.964, 1.878, 15.036], [2.357, 2.1, 23.218], [0.801, 10.388, 18.612], [8.898, 3.848, 23.595], [8.859, 2.104, 21.63], [1.056, 7.441, 14.941], [6.915, 6.782, 15.325], [3.612, 2.106, 21.634], [4.745, 0.427, 19.99], [10.269, 3.849, 22.123], [3.855, 2.154, 19.479], [7.668, 7.151, 19.844], [10.076, 7.79, 16.462], [8.488, 2.544, 19.509], [6.134, 9.098, 21.831], [3.96, 8.441, 17.448], [7.504, 4.267, 19.756], [3.61, 9.097, 21.637], [3.648, 3.848, 23.592], [8.856, 5.598, 21.638], [2.356, 5.598, 23.223], [2.617, 8.43, 15.883], [5.992, 9.232, 15.416], [5.744, 7.685, 16.769], [2.356, 9.097, 23.221], [8.093, 9.264, 19.468], [8.898, 0.351, 23.585], [8.897, 7.349, 23.596], [7.605, 9.097, 23.219], [9.577, 8.982, 18.222], [10.273, 0.349, 22.118], [6.457, 3.848, 23.644], [3.607, 5.598, 21.636], [7.607, 2.1, 23.215], [3.647, 7.348, 23.591], [5.022, 0.349, 22.12], [6.459, 0.351, 23.644], [1.207, 3.847, 23.65], [1.97, 6.673, 19.161], [7.605, 5.597, 23.221], [1.042, 0.067, 13.728], [7.919, 5.223, 16.243], [1.21, 0.35, 23.644], [1.207, 7.351, 23.654], [6.457, 7.349, 23.647], [1.469, 7.174, 17.383], [10.076, 0.33, 20.055], [0.146, 6.946, 19.944], [5.019, 3.848, 22.119], [8.859, 9.095, 21.636], [10.102, 3.809, 19.822], [8.473, 3.289, 17.536], [0.885, 2.101, 21.831], [5.02, 7.347, 22.12], [3.261, 8.902, 13.991], [0.683, 5.442, 14.544], [6.061, 9.122, 12.79], [4.836, 3.85, 19.966], [2.396, 2.377, 16.163], [1.935, 9.2, 12.43], [7.522, 8.438, 14.32], [8.398, 1.504, 16.344], [5.922, 5.53, 19.523], [6.339, 5.825, 17.571], [4.754, 10.101, 14.119], [7.694, 0.748, 19.09], [9.804, 1.735, 14.754], [8.9, 9.037, 15.515], [1.032, 0.917, 15.55], [9.962, 1.0, 12.7], [2.036, 1.592, 18.883], [2.614, 5.146, 14.282], [1.056, 9.617, 16.578], [-0.082, 1.398, 17.342], [4.13, 6.859, 15.581], [1.068, 3.376, 17.699], [2.366, 7.355, 11.873], [3.43, 0.09, 15.822]]}, "run_times": ["melt and quench of 2 cells with the learned potential PET-MAD, 64 runs (164 atoms): 3,296 to 5,388 s each on 4 vCPUs (AMD EPYC).", "r²SCAN relaxation, 126 runs (164 atoms): 92 to 1,962 s each on 16 vCPUs (AMD EPYC, Intel Xeon).", "HSE06 single point, 4 runs (164 atoms): 405 to 858 s each on 16 vCPUs (AMD EPYC, Intel Xeon)."]}